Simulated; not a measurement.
{"formula": "MgTe2", "space_group": "Pa-3", "property": "point defect", "of": {"defect": "Te vacancy"}, "method": {"name": "DD-RSH-CAM supercell at one k-point, with the atoms held where r²SCAN+rVV10 left them after a search in PBEsol, and corrected for its size", "program": "VASP 6.6.1, with our DFT code for the band gap and the permittivities, and pydefect 0.10.1 for the correction", "known_error": "Seven anion vacancies' levels were 0.2 eV from measured ones on average."}, "notes": ["Charges from +2 to −2 were calculated, in a supercell of 48 atoms whose images lie 12.2 Å apart. There, at one mean-value k-point, away from Γ, VASP relaxed 14 defect structures with PBEsol, and then, with r²SCAN+rVV10, the best at each charge that the defect held. A relaxation stops, often at its first step in the second functional, once it is predicted to gain under 4 meV more in the first or 8 meV in the second, and that gain is counted. One that runs out of steps may have up to 50 meV left. The size correction (after Kumagai and Oba) uses a static permittivity of 12.5.", "The remaining notes are on the crystal's structure and ground state.", "The gap in r²SCAN+rVV10 is typically 20 to 30% too narrow, by our tests."], "caution": "Some of these results are doubtful; see the notes after them.", "structure": {"cell": {"a": 7.044}, "sites": [["Mg", "4a", 0, 0, 0], ["Te", "8c", 0.3868, 0.3868, 0.3868]], "relaxed_in": "r²SCAN+rVV10", "starting_structure": "a measured one from the Crystallography Open Database"}, "values": {"host_band_gap_eV": 1.92, "stable_charges": [0], "further_charges_may_be_stable": true, "transition_levels": []}, "ground_state": {"method": "r²SCAN+rVV10", "program": "our DFT code", "energy_above_hull_meV_per_atom": 0, "magnetic_order": "none"}, "notes_on_the_results": {"notes": ["VASP then ran DD-RSH-CAM on two of the defect's structures and on the perfect cell, with the atoms held. Those are the states that were stable in r²SCAN or might become so, and the hybrid hasn't tested any other charge. The valence-band top is the perfect cell's highest level, moved by r²SCAN's step from its k-point to the true top, and the gap of 1.9 eV is DD-RSH-CAM's by our DFT code. These values leave out spin–orbit coupling, which narrows the ground state's gap by 0.07 eV. DD-RSH-CAM's share of exact exchange falls from 100% at short range to 11% at long range, which is the inverse of the crystal's electronic permittivity, and is half way between at 0.4 Å.", "A charge of −2 isn't counted, since its last carriers may belong to the host, and stay near the defect only in so small a cell. But it may be a real state of the defect.", "As the Fermi level rises through the gap, the defect's charge seems to go from 0 to −2. (0/−2) isn't settled, and came out 1.81 eV above the valence-band top and 0.11 eV below the conduction-band bottom. It takes more than one electron at once (negative U), and there the charge −1 lies at most 0.11 eV higher (as 0 with a free electron). No positive state was found to be stable in the gap.", "Counting from the valence-band top, the study from r²SCAN+rVV10's energies, in HSE06's gap of 1.8 eV, has no level in the gap.", "At a charge of 0, its nearest Te (at first 2.76 Å away) moves about 0.55 Å inwards, and its 3 nearest Mg (at first 2.95 Å away) move about 0.2 Å outwards. At a charge of −2, its nearest Te (at first 2.76 Å away) moves about 0.55 Å inwards, and its 3 nearest Mg (at first 2.95 Å away) move by 0.1 to 0.4 Å outwards.", "That near the conduction-band bottom, and at so high a charge, (0/−2) may not lie in the gap at all, given the error of the correction for the cell's size."]}, "run_times": {"this_property": ["Our DFT code, r²SCAN DFPT permittivity and Born charges with their ground state (12 atoms, 5×5×5 k-mesh, further k-points of its own for the field's response): 15 s on 16 vCPUs (AMD EPYC).", "Our DFT code, RPA@r²SCAN dielectric matrix at one q-point with its ground state (12 atoms, 4 k-points, 1,458 empty bands, 150 eV screening cutoff): 32 s on 16 vCPUs (AMD EPYC).", "Our DFT code, DD-RSH-CAM single point (12 atoms, 54 k-points): 49 s on 16 vCPUs (AMD EPYC).", "Our DFT code, DD-RSH-CAM's screened stand-in single point with band energies (12 atoms, 54 k-points, bands at 1 k-point): 75 s on 16 vCPUs (AMD EPYC).", "Our DFT code, r²SCAN single point, 2 runs (12 atoms): 5 s (32 k-points) and 13 s (108 k-points) on 4 vCPUs.", "Our DFT code, r²SCAN single point with band energies, 3 runs (12 atoms): from 7 s (32 k-points, bands at 9 k-points) to 11 s (32 k-points, bands at 33 k-points) on 4 vCPUs, summing to 26 s.", "Our DFT code, HSE06 single point with band energies (12 atoms, 54 k-points, bands at 1 k-point): 61 s on 16 vCPUs (AMD EPYC).", "Our DFT code, r²SCAN DFPT Γ-point phonons, permittivity and Born charges with their ground state (12 atoms, 5×5×5 k-mesh, further k-points of its own for the field's response): 54 s on 16 vCPUs (AMD EPYC).", "pydefect, finite-size charge corrections, 13 runs: 3 s each on 4 vCPUs (AMD EPYC), summing to 39 s.", "Its runs, timed or not, include those on the perfect crystal, and the semilocal search for the defect's structures."]}}